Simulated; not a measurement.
{"property": "migration barrier of a dopant or an impurity", "host": "YOF", "host_structure": "rhombohedral", "guest": "Ag", "defect": "interstitial Ag", "charge": 1, "unpaired_electrons": 0, "choice_of_charge": "A rough first look in r²SCAN tried the charges +2, +1 and 0. This one was taken as the lowest of those over part of the gap. It needn't be the stable one at a given Fermi level.", "definition": "The highest point of the lowest path that was found on which the guest can travel without end in at least one direction, counted from the defect's lowest form (a form is a relaxed local minimum), at a fixed charge and spin. As for diffusion in equilibrium, the path needn't pass through that form, though a guest that starts there has to get out of it first. The guest may take a host atom's site while that atom stays beside it (within 3.3 Å for the lowest form, unless the path has a lower one, and about 4.7 Å on the way, or 0.3 Å more in the larger cell). It leaves out the energy to form the defect, and any trapping at others.", "method": "Plane-wave PAW DFT in our DFT code, on the host's r²SCAN lattice, with the supercell fixed and all atoms free. Forms were relaxed from many starts and joined by climbing-image elastic bands, in r²SCAN at 420 eV, in 96 sites with one mean-value k-point. The search then went on from its low forms and hops in 288 sites with the Γ point. In all it took 50 relaxations and 21 bands in r²SCAN. r²SCAN's barrier is from single points on the deciding structures, at 520 eV with one mean-value k-point. HSE06's adds to each of those the change from r²SCAN to HSE06 in the 96-site cell, where both relaxed the forms and the bands. HSE06 had no search of its own. The barrier has no spin polarisation. Single points at 420 eV, with the searches' k-points, then tested the lowest form and the highest saddle against r²SCAN's triplet and, if that lay under 2.5 eV above, against a start with opposite spins. Warnings about magnetism can come from those. A charged cell has a uniform background, and no correction, which would nearly cancel in a barrier. There is no zero-point, thermal, spin–orbit or added dispersion term.", "known_errors": "Against measured barriers of interstitials, r²SCAN missed 13 in covalent semiconductors, mostly silicon, by 0.11 eV on average (at worst 0.75 too low); 5 of H, Li and He in TiO₂, SnO₂ and In₂O₃ by 0.42 eV on average (at worst 1.15 too low); and 10 loosely measured ones, most in nitrides, by 0.43 eV on average (at worst 1.15 too low). HSE06 did about as well. None was of a halogen or in HfO₂, ZrO₂ or Al₂O₃, and a measured barrier can include trapping or be along a harder direction. The search can miss a lower form or path. A second one, with other random starts and twice the effort, moved 3 of 97 barriers by over 0.1 eV. VASP, on the same structures, came within 0.02 eV of 18 r²SCAN barriers of closed-shell defects in hosts with a gap, on average, and 0.11 at worst.", "migration_barrier_eV": {"r2SCAN": 2.75, "HSE06": 2.73}, "r2SCAN_barrier_is_for_travel": "in all three dimensions", "directions": {"about": "These are r²SCAN's as relaxed, and those by extent count from form A. Directions and planes are in the conventional cell, and stand for their equivalents, which together may span more dimensions than one path does. All but the lowest had a lighter search, and so are upper bounds.", "r2SCAN_barriers_by_extent_of_travel_eV": {"in all three dimensions": 2.75}}, "path": {"about": "Structures and energies here are r²SCAN's as relaxed, before the final single points, and energies count from form A. A letter stands for all of a form's copies by symmetry, and a hop may be taken either way. Up to five of the lowest forms are listed, with those on the path. Other atoms than those named may lie well off their sites.", "forms": {"A": {"r2SCAN_energy_eV": 0.0, "is": "Ag between the sites. Nearest to the guest are 2 O at 2.24 Å and 6 F at 2.40 Å."}, "B": {"r2SCAN_energy_eV": 0.5, "is": "Ag between the sites. Nearest to the guest are 6 O at 2.38 Å, 2 F at 2.55 Å and 6 Y at 2.77 Å."}}, "hops": [{"hop": 1, "between": ["A", "B"], "largest_moves": "Ag by 3.8 Å", "r2SCAN_energies_along_it_eV": [0.0, 0.47, 1.43, 2.37, 2.73, 2.75, 2.54, 2.0, 1.24, 0.73, 0.5], "is_the_highest": true}], "a_sequence_of_hops_that_repeats": [1, 1], "at_the_highest_saddle": "Nearest to the guest are 1 F at 2.21 Å, 3 O at 2.21 to 2.34 Å, 3 Y at 2.58 to 2.69 Å and 2 F at 2.74 Å."}, "r2SCAN_as_relaxed_by_sites_in_the_supercell_eV": {"96": 2.65, "288": 2.75, "96, for the larger cell's form and saddle": 2.65}, "structures": {"about": "The cells are the host's r²SCAN ones. The atoms are those within 4.5 Å of the guest, in Å from it, as r²SCAN relaxed them. The saddle needn't lie beside the lowest form.", "space_group": "R-3m (166)", "conventional_cell_ang": [[3.796, 0.0, 0.0], [-1.898, 3.288, 0.0], [0.0, 0.0, 18.905]], "supercell_ang": [[15.185, 0.0, 0.0], [7.593, 13.151, 0.0], [0.0, 0.0, 18.905]], "lowest_form": ["Ag 0.00 0.00 0.00", "O 0.00 0.00 -2.24", "O 0.00 0.00 2.24", "F 1.99 1.15 -0.68", "F 1.99 -1.15 0.68", "F -0.01 2.30 0.68", "F -0.01 -2.30 -0.68", "F -2.00 1.15 -0.69", "F -2.00 -1.15 0.68", "Y 2.00 1.16 1.81", "Y 2.00 -1.16 -1.81", "Y 0.00 2.31 -1.81", "Y 0.00 -2.31 1.81", "Y -2.00 1.16 1.81", "Y -2.00 -1.16 -1.81", "O 3.82 0.00 2.32", "O 1.91 3.30 2.32", "O 3.82 -0.01 -2.32", "O 1.91 -3.31 -2.32", "O 1.90 3.31 -2.32", "O 1.90 -3.31 2.32", "O -1.91 -3.31 2.32", "F 3.82 2.21 0.72", "O -1.91 3.31 -2.32", "O -1.92 3.31 2.32", "F 3.82 -2.21 -0.72", "O -1.92 -3.31 -2.32", "O -3.82 0.00 2.32", "O -3.82 -0.01 -2.32", "F 0.00 4.42 -0.72", "F 0.00 -4.42 0.72", "F -3.83 2.21 0.72", "F -3.83 -2.21 -0.72"], "highest_saddle": ["Ag 0.00 0.00 0.00", "F -1.31 -0.76 -1.61", "O 1.76 1.02 0.87", "O -0.03 -2.16 0.89", "O -1.88 1.06 0.89", "Y -0.09 2.54 0.48", "Y 2.15 -1.35 0.48", "Y -2.30 -1.33 0.38", "F -0.06 1.99 -1.89", "F 1.69 -1.04 -1.89", "Y -0.02 -0.01 -3.25", "O -0.06 2.25 2.67", "O 1.92 -1.17 2.67", "O -2.04 -1.18 2.64", "F 1.78 3.33 -0.60", "F 3.78 -0.12 -0.60", "Y 1.82 1.05 3.23", "Y -0.08 -2.22 3.20", "Y -1.96 1.04 3.20", "F -1.93 3.34 -0.61", "F 1.92 -3.34 -0.61", "F -3.96 0.07 -0.49", "F -1.92 -3.46 -0.49", "F -0.07 -0.04 4.18", "F -3.36 -1.94 -1.56", "O 1.86 1.07 -3.67", "O -1.98 0.99 -3.64", "O -0.13 -2.22 -3.64", "Y 3.73 2.15 0.41", "Y -3.88 2.17 0.42", "Y -0.06 -4.45 0.42"]}, "warnings_in_any_run_including_those_set_aside": {"cutoff_below_recommended": "The cutoff of 420 eV is below the recommended 500 eV.", "barrier_in_doubt": "The path is highest at an end point, so it has no barrier, to the accuracy of force_tolerance."}, "run_times": ["a first look at one charge, with several r²SCAN relaxations side by side, in our DFT code (97 atoms): 423 s on 16 vCPUs (AMD EPYC).", "a stretch of the search, which is many r²SCAN relaxations and elastic bands, in our DFT code, 2 runs (97 to 289 atoms): 2,048 to 3,402 s each on 16 vCPUs (AMD EPYC).", "r²SCAN single point, in our DFT code, 2 runs (97 atoms): 23 to 34 s each on 16 vCPUs (AMD EPYC).", "r²SCAN single point, at the higher cutoff and on the finer mesh, in our DFT code, 3 runs (289 atoms): 106 to 116 s each on 16 vCPUs (AMD EPYC).", "relaxations in r²SCAN and then in HSE06, in our DFT code (97 atoms): 87 s on 16 vCPUs (AMD EPYC).", "elastic bands in r²SCAN and then in HSE06, with their ends' relaxations, in our DFT code, 2 runs (97 atoms): 514 to 599 s each on 16 vCPUs (AMD EPYC).", "HSE06 single point, in our DFT code (97 atoms): 71 s on 16 vCPUs (AMD EPYC).", "r²SCAN single points that test a closed shell against spin-polarised states, in our DFT code, 3 runs (97 to 289 atoms): 42 to 254 s each on 16 vCPUs (AMD EPYC)."]}